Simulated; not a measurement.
{"formula": "Ba3Rh8B6", "space_group": "Fmmm", "property": "optical response and colour of a metal", "method": {"name": "r²SCAN", "program": "dft", "known_error": "In our tests on 21 metals, its reflectance near 633 nm missed the measured one by 4 percentage points in the median, but by 19 to 28 in copper, TiN and AuAl₂, and in an earlier test by 38 in VN."}, "notes": ["The spectrum is that of independent particles, without local fields or spin–orbit coupling. The free electrons' damping isn't calculated, but taken as 0.1 eV. The transitions between bands are smeared by 0.1 eV, and their lifetimes, which would smooth peaks and dips, are left out.", "A reflectance is a flat surface's at normal incidence, and the colour is that of its mirror reflection in daylight. They and ε are means over polarisations. The film is free-standing and has that mean ε, and the sunlight is AM1.5G. The sphere is far smaller than the wavelength, and a value for a range is a mean over photon energy.", "The lowest plasmon is taken as the first energy at which ε₁ rises through zero with an ε₂ under 2, or under 5 if that zero is sharp. The strongest peak of energy loss can lie far higher. Over 8 eV ε₁ often grazes zero, so the plasmon can be many eV wide, and another zero could have counted. Its energy hasn't been tested against measurement."], "values": {"unscreened_plasma_energy_of_free_electrons_eV": 2.85, "least_unscreened_plasma_energy_over_polarisations_eV": 2.55, "polarisation_of_plasmon_and_onset": "along a", "lowest_plasmon_eV": 12.8, "interband_onset_eV": null, "reflectance_percent": {"450 nm": 42, "550 nm": 45, "633 nm": 49, "650 nm": 49}, "permittivity_at_633_nm": {"ε1": 3.4, "ε2": 18}, "interband_ε2": {"0.5 eV": 25, "0.75 eV": 27, "1 eV": 30, "1.25 eV": 25, "1.5 eV": 18, "2 eV": 18, "3 eV": 12, "5 eV": 7.7}, "colour_CIELAB": {"L*": 73, "a*": 2, "b*": 4, "C*": 5}, "sunlight_absorbed_by_an_opaque_piece_percent": 50, "daylight_through_a_10_nm_film_percent": 30, "width_of_hyperbolic_range_eV": 0.0, "absorption_of_a_small_sphere_in_water_um2_per_um3": {"400 to 700 nm": 16, "700 to 1350 nm": 5.8}, "mean_interband_ε2_from_800_to_2500_nm": 25}, "structure": {"cell": {"a": 5.666, "b": 10.258, "c": 17.171}, "sites": [["Ba", "4a", 0, 0, 0], ["Ba", "8i", 0, 0, 0.1853], ["Rh", "8f", 0.25, 0.25, 0.25], ["Rh", "8i", 0, 0, 0.4137], ["Rh", "16j", 0.25, 0.25, 0.0836], ["B", "8h", 0, 0.3378, 0], ["B", "16m", 0, 0.171, 0.3336]], "relaxed_in": "r²SCAN", "starting_structure": "a guess, made by putting other elements into another crystal's structure, and relaxing or resizing it with learned potentials"}, "ground_state": {"method": "r²SCAN", "program": "dft", "energy_above_hull_meV_per_atom": 0, "magnetic_order": "none"}, "notes_on_the_results": {"notes": ["The free electrons' plasma energy is 2.85 eV (3.1 along a, 2.9 along b and 2.6 along c). The plasmon is given for light polarised along a, where the crystal conducts best. That polarisation's ε₁ first rises through zero at 0.57 eV, but with an ε₂ of 27 that is too damped to count as a plasmon. The lowest zero that is sharp, or has little loss, is the plasmon at 12.80 eV.", "Up to 8 eV, the mean ε₂ of the transitions between bands has a local peak of 31 at 0.9 eV. For light polarised along a, the ε₂ of the transitions between bands is already over 1 at 0.3 eV, the lowest energy that is looked at, so no onset is given. A clear window, in which it stays under 1 just above the plasmon, is looked for only where the plasmon lies under 5 eV.", "At 633 nm, depending on the polarisation, it reflects 49% along a, 48% along b and 51% along c, a contrast of 3 points.", "The absorption of a small sphere of it in water has no strong, clear peak between 0.5 and 5 eV, but rises to 48 μm² per μm³ by 5 eV. The sphere's plasmon needs ε₁ near −3.5 and a small ε₂.", "From 1.13 eV to 1.50 eV, ε₁ is negative for one polarisation and positive for another, and that is the widest of several such stretches. But to count as hyperbolic it has to be larger in size than ε₂ in both, and no such range is 0.05 eV wide. Within that stretch it comes nearest at 1.32 eV, where ε is 2.3 + 22i along a, −4.0 + 22i along b and 9.7 + 28i along c."]}, "run_times": {"this_property": ["r²SCAN single point with independent-particle optics (17 atoms, 320 k-points, 160-point k-mesh for the optics, 225 bands, k·p interpolation between the k-points): 55 s on 16 vCPUs (AMD EPYC)."]}}